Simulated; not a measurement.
{"formula": "PbYCuO3", "space_group": "Cmcm", "property": "effective masses", "method": {"name": "r²SCAN without spin–orbit coupling or phonons, as the bare bands' conductivity masses, averaged over each edge's carriers at 300 K", "program": "The DFT code and BoltzTraP2 26.3.1", "known_error": "In our tests against HSE06 with spin–orbit coupling, r²SCAN's mean masses were 8% off for the electrons of 12 semiconductors and 13% off for the holes of nine, which were mostly too light."}, "notes": ["A carrier's mass is the harmonic mean over directions.", "The distance to the next band is the least at one k-point, among the states within 0.1 eV of the edge.", "Spin–orbit coupling on its heavy atoms can change the masses markedly.", "Coordinates of k are in the reciprocal axes of the conventional cell.", "The remaining notes are on the crystal's structure and ground state.", "r²SCAN binds monovalent Cu in oxides too weakly against divalent Cu and the metal, by about 0.1 eV for each Cu atom in our test against measurement. So it makes Cu₂O unstable against CuO and Cu, though the real one is stable.", "r²SCAN puts Cu's and Ag's filled d levels too high, so such a compound's gap is typically 0.8 to 1.5 eV too narrow, and can close.", "With spin–orbit coupling a gap in r²SCAN is usually too narrow, so it needn't be nearer the real one than the gap without."], "caution": "Some of these results are doubtful; see the notes after them.", "values": {"electron_mass_mₑ": 0.77, "electron_masses_by_direction_mₑ": {"along a": 0.39, "along b": 0.85, "along c": 6.8}, "electron_density_of_states_mass_mₑ": 4.7, "effective_density_of_conduction_states_at_300_K_per_cm3": 2.5e+20, "conduction_bottom_at": "zone-boundary point k = (0.5, 0.5, 0)", "distance_to_the_next_conduction_band_eV": 0.0, "hole_mass_mₑ": 1.4, "hole_masses_by_direction_mₑ": {"along c": 0.86, "along b": 1.7, "along a": 2.5}, "hole_density_of_states_mass_mₑ": 3.8, "effective_density_of_valence_states_at_300_K_per_cm3": 1.9e+20, "valence_top_at": "near k = (0.3, 1, 0.5)", "distance_to_the_next_valence_band_eV": 0.0}, "structure": {"cell": {"a": 3.584, "b": 13.226, "c": 8.188}, "sites": [["Pb", "4c", 0, 0.3166, 0.25], ["Y", "4a", 0, 0, 0], ["Cu", "4c", 0, 0.6285, 0.25], ["O", "4c", 0, 0.9277, 0.25], ["O", "8f", 0, 0.3912, 0.5306]], "relaxed_in": "r²SCAN", "starting_structure": "a calculated one from the Open Quantum Materials Database"}, "ground_state": {"method": "r²SCAN", "program": "dft", "energy_above_hull_meV_per_atom": 66, "magnetic_order": "none"}, "notes_on_the_results": {"notes": ["Two bands meet at the valence top, to within 5 meV.", "HSE06 puts the valence top at Γ, so the holes' masses may differ from these."]}, "run_times": {"this_property": ["r²SCAN single point with band energies, 2 runs (12 atoms, 60 k-points): 10 s (bands at 1 k-point) and 20 s (bands at 66 k-points) on 4 vCPUs (Intel Xeon).", "r²SCAN single point with band energies, 5 runs (12 atoms, 60 k-points): from 10 s (bands at 265 k-points) to 18 s (bands at 320 k-points) on 16 vCPUs (Intel Xeon), summing to 66 s.", "BoltzTraP2, band interpolation and Boltzmann transport (12 atoms, 6 bands, 827 irreducible k-points): 29 s on 4 vCPUs (AMD EPYC).", "Together these used 22 vCPU-minutes."]}}